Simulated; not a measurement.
{"formula": "AgP2O6", "space_group": "Cmcm", "property": "relaxed structure and formation energy", "method": {"name": "r²SCAN", "program": "dft", "known_error": "On oxides and halides in our tests, it missed measured formation enthalpies by 0.07 eV per atom and volumes by 1% on average. Its competing phases and elements may have used any of our builds. Put on one zero, their energies agreed within 0.13 meV per atom in nine of ten, but about one magnetic run in fifty ended in another state."}, "notes": ["A learned potential took the relaxation's first steps, and DFT finished it. No distortion of lower symmetry was looked for, except any that an order of spins or orbitals brings, so the crystal may be unstable against one.", "The hull is built from a list of measured and predicted phases of these elements, in the same method. Most of those were relaxed by a learned potential and then loosely by DFT, which in a few left the potential's cell as it was.", "In our tests the cohesive energies of 22 transition metals missed by 0.4 eV per atom on average, and a compound carries its elements' errors in proportion.", "A label such as O1 counts that element's sites, in the structure's order.", "The formation energy is relative to fcc Ag, black P (measured enthalpies usually start from red P or else from white P, which lies higher) and O₂ molecules.", "Its gap is called direct or indirect in the zone of the magnetic cell, which is twice as large as the crystal's primitive cell and folds its bands.", "r²SCAN can choose the wrong magnetic order, or give one to a crystal that really has none."], "caution": "Some of these results are doubtful; see the notes after them.", "structure": {"cell": {"a": 10.102, "b": 9.009, "c": 4.985}, "sites": [["Ag", "4c", 0, 0.115, 0.25], ["P", "8g", 0.2176, 0.4134, 0.25], ["O", "8e", 0.3452, 0, 0], ["O", "8g", 0.1346, 0.9259, 0.25], ["O", "8g", 0.1655, 0.2589, 0.25]], "relaxed_in": "r²SCAN", "before_relaxation": {"source": "a calculated one from the Open Quantum Materials Database", "space_group": "C2/c", "cell": {"a": 10.074, "b": 9.085, "c": 4.969, "beta": 92.3}, "sites": [["Ag", "4e", 0, 0.117, 0.25], ["P", "8f", 0.2161, 0.414, 0.2446], ["O", "8f", 0.1346, 0.0736, 0.7437], ["O", "8f", 0.1502, 0.4986, 0.9878], ["O", "8f", 0.1675, 0.2584, 0.2435]]}}, "values": {"formation_energy_eV_per_atom": -1.801, "energy_above_hull_meV_per_atom": 0, "cohesive_energy_eV_per_atom": 4.77, "band_gap_eV": 0.93, "gap_is_direct": false, "least_direct_gap_eV": 0.95, "density_g_per_cm3": 3.89, "volume_Å3_per_atom": 12.6, "magnetic_order": "antiferromagnetic", "kind_of_order_is_decided_in_this_method": true, "net_moment_μB_per_formula_unit": 0.0, "dimensions_of_bonding": 3, "is_polar": false, "nearest_neighbours_Å": {"P–O": 1.49, "Ag–O": 2.12}, "neighbours": {"Ag": "8 O (2 at 2.12, 2 at 2.18 and 4 at 2.86 Å)", "P": "4 O (1 at 1.49, 1 at 1.50 and 2 at 1.60 Å)", "O1": "2 P at 1.60 Å (133° apart)", "O2": "1 P at 1.50 Å and 3 Ag (1 at 2.18 and 2 at 2.86 Å)", "O3": "1 P at 1.49 Å and 1 Ag at 2.12 Å (P–O–Ag 149°)"}, "shortest_distances_of_other_pairs_Å": {"Ag–Ag": 3.24}, "lowest_mixture_of_other_formulas": [{"formula": "Ag2P3O9", "space_group": "P6_3/mcm", "share_of_atoms": 0.778, "formation_energy_eV_per_atom": -1.764, "structure_is_from": "Alexandria"}, {"formula": "P2O5", "space_group": "Pnma", "share_of_atoms": 0.194, "formation_energy_eV_per_atom": -2.118, "structure_is_from": "the Materials Project"}, {"formula": "O2", "space_group": "C2/m", "share_of_atoms": 0.028, "formation_energy_eV_per_atom": -0.028, "structure_is_from": "the Materials Project"}], "energy_above_that_mixture_meV_per_atom": -16}, "notes_on_the_results": {"notes": ["The crystal's relaxation began in space group C2/c with 18 atoms in the primitive cell, and ended within 0.03 Å of the higher symmetry of space group Cmcm.", "Through its 8 O, Ag shares faces with 2 Ag, edges with 2 Ag, and corners with 8 P. Through its 4 O, P shares corners with 4 Ag and 2 P (P–O–P 133°).", "Another structure of this formula, one from OQMD in space group C2/c, is level with the crystal, and has nearly the same volume.", "Without a U, the gap in r²SCAN of a compound with moments on an open d shell can be several times too narrow."]}, "run_times": {"relaxation_and_ground_state": ["The learned potential PET-MAD, first guess at the structure, which DFT may not use (18 atoms): 11 s on 4 vCPUs (AMD EPYC).", "r²SCAN single point, 2 runs (18 atoms): 9 s (128 k-points, light settings) and 16 s (48 k-points, spin-polarised) on 4 vCPUs (AMD EPYC).", "r²SCAN single point, 12 runs (spin-polarised): from 9 s (18 atoms, 128 k-points, light settings) to 20 s (36 atoms, 64 k-points, light settings) on 16 vCPUs (AMD EPYC), summing to 3.0 min.", "r²SCAN relaxation, 2 runs (spin-polarised): 31 s (18 atoms, 180 k-points, 10 steps) and 59 s (36 atoms, 90 k-points, 12 steps) on 16 vCPUs (AMD EPYC).", "r²SCAN single point with band energies, 3 runs (36 atoms, 90 k-points, spin-polarised): from 27 s (bands at 20 k-points) to 63 s (bands at 122 k-points) on 16 vCPUs, summing to 2.2 min.", "Together these used 1.8 vCPU-hours."]}}